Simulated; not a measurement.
{"formula": "GeTeSe", "space_group": "Pmm2", "property": "band gap", "method": {"name": "HSE06, without phonons or spin–orbit coupling, but for the values that name the coupling", "program": "dft", "known_error": "In our tests HSE06 closed several narrow gaps, of up to 0.3 eV, and an optical one of 0.75 eV. A zero can also be false where the real crystal has a lower symmetry."}, "notes": ["The calculation keeps the crystal's symmetry, so it could miss a gap that needs orbitals or charges to order, or atoms to pair."], "values": {"band_gap_eV": 0.0, "band_gap_with_spin_orbit_eV": 0.0}, "structure": {"cell": {"a": 3.701, "b": 3.928, "c": 5.897}, "sites": [["Ge", "1a", 0, 0, 0], ["Te", "1b", 0, 0.5, 0.2922], ["Se", "1c", 0.5, 0, 0.7394]], "relaxed_in": "r²SCAN+rVV10", "starting_structure": "a calculated one from the Alexandria database"}, "ground_state": {"method": "r²SCAN+rVV10", "program": "dft", "energy_above_hull_meV_per_atom": 71, "band_gap_eV": 0.0, "band_gap_with_spin_orbit_eV": 0.0, "magnetic_order": "none"}, "notes_on_the_results": {"notes": ["When HSE06 is made self-consistent with spin–orbit coupling, there is still no gap."]}, "run_times": {"this_property": ["HSE06 single point with band energies (3 atoms, 192 k-points, bands at 5 k-points): 88 s on 16 vCPUs (Intel Xeon).", "r²SCAN+SOC single point with band energies (3 atoms, 288 k-points, with a search for the band edges): 24 s on 16 vCPUs (Intel Xeon).", "HSE06+SOC single point with band energies (3 atoms, 192 k-points, bands at 1 k-point): 2.4 min on 16 vCPUs (Intel Xeon).", "r²SCAN single point, 2 runs (3 atoms): 5 s (96 k-points) and 40 s (2,496 k-points) on 4 vCPUs.", "r²SCAN single point with band energies (3 atoms, 540 k-points, bands at 389 k-points): 34 s on 4 vCPUs (Intel Xeon).", "Together these used 74 vCPU-minutes."]}}